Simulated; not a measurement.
{"formula": "Sr5Ru4O15", "space_group": "P-3c1", "property": "relaxed structure and formation energy", "method": {"name": "r²SCAN", "program": "dft", "known_error": "On oxides and halides in our tests, it missed measured formation enthalpies by 0.07 eV per atom and volumes by 1% on average. Its competing phases and elements may have used one too. Put on one zero, their energies agreed within 0.13 meV per atom in nine of ten, but about one magnetic run in fifty ended in another state."}, "notes": ["A learned potential took the relaxation's first steps, and DFT finished it. No distortion of lower symmetry was looked for, except any that an order of spins or orbitals brings, so the crystal may be unstable against one.", "The hull is built from a list of measured and predicted phases of these elements, in the same method. Most of those were relaxed by a learned potential and then loosely by DFT, which in a few left the potential's cell as it was.", "In our tests the cohesive energies of 22 transition metals missed by 0.4 eV per atom on average, and a compound carries its elements' errors in proportion.", "A label such as Sr1 counts that element's sites, in the structure's order.", "The formation energy is relative to fcc Sr (ferromagnetic in r²SCAN, unlike the real metal; the moments lower that metal by about 8 meV per Sr atom), hcp Ru and O₂ molecules.", "Our list of phases has no other structure of this formula, so none was compared.", "The calculation leaves out spin–orbit coupling, which is strong on Ru, and can change or remove the moments, and with them the order and any gap.", "r²SCAN can choose the wrong magnetic order, or give one to a crystal that really has none."], "caution": "Some of these results are doubtful; see the notes after them.", "values": {"formation_energy_eV_per_atom": -2.085, "energy_above_hull_meV_per_atom": 0, "cohesive_energy_eV_per_atom": 5.28, "band_gap_eV": 0.78, "gap_is_direct": true, "least_direct_gap_eV": 0.78, "density_g_per_cm3": 5.98, "volume_Å3_per_atom": 12.53, "magnetic_order": "antiferromagnetic", "kind_of_order_is_decided_in_this_method": true, "net_moment_μB_per_formula_unit": 0.0, "dimensions_of_bonding": 3, "is_polar": false, "nearest_neighbours_Å": {"Ru–O": 1.83, "Sr–O": 2.55}, "neighbours": {"Sr1 and Sr3": "12 O at 2.55 to 3.03 Å [SrO₁₂ cuboctahedron]", "Sr2": "12 O (6 at 2.58 to 2.63 and 6 at 3.04 to 3.06 Å) [SrO₁₂ anticuboctahedron]", "Ru1": "6 O (3 at 1.83 and 3 at 2.10 Å) [RuO₆ octahedron, uneven bonds, angles 85 to 98°]", "Ru2": "6 O (3 at 1.91 and 3 at 1.98 Å) [RuO₆ octahedron]", "O1": "2 Ru at 1.98 Å (167° apart) and 4 Sr (1 at 2.55, 2 at 2.89 and 1 at 3.01 Å)", "O2": "2 Ru at 1.91 and 2.10 Å (165° apart) and 4 Sr at 2.55 to 3.06 Å", "O3": "1 Ru at 1.83 Å and 4 Sr (2 at 2.58, 1 at 2.63 and 1 at 3.04 Å)"}, "shortest_distances_of_other_pairs_Å": {"Sr–Ru": 3.39, "Sr–Sr": 3.62, "Ru–Ru": 3.94}, "lowest_mixture_of_other_formulas": [{"formula": "Sr4Ru2O9", "space_group": "P321", "share_of_atoms": 0.625, "formation_energy_eV_per_atom": -2.319, "structure_is_from": "the Materials Project"}, {"formula": "SrRu2O6", "space_group": "P-31m", "share_of_atoms": 0.375, "formation_energy_eV_per_atom": -1.666, "structure_is_from": "the Materials Project"}], "energy_above_that_mixture_meV_per_atom": -10}, "structure": {"cell": {"a": 5.563, "c": 22.445}, "sites": [["Sr", "2a", 0, 0, 0.25], ["Sr", "4d", "1/3", "2/3", 0.037], ["Sr", "4d", "1/3", "2/3", 0.3567], ["Ru", "4c", 0, 0, 0.0945], ["Ru", "4d", "1/3", "2/3", 0.1992], ["O", "6f", 0.4582, 0, 0.25], ["O", "12g", 0.1258, 0.3377, 0.6529], ["O", "12g", 0.1231, 0.3288, 0.4455]], "relaxed_in": "r²SCAN", "before_relaxation": {"source": "a guess, made by putting other elements into another crystal's structure, and relaxing or resizing it with learned potentials", "space_group": "P-3c1", "cell": {"a": 5.546, "c": 22.299}, "sites": [["Sr", "2a", 0, 0, 0.25], ["Sr", "4d", "1/3", "2/3", 0.0391], ["Sr", "4d", "1/3", "2/3", 0.3561], ["Ru", "4c", 0, 0, 0.0953], ["Ru", "4d", "1/3", "2/3", 0.1994], ["O", "6f", 0.4609, 0, 0.25], ["O", "12g", 0.1333, 0.336, 0.6502], ["O", "12g", 0.134, 0.3246, 0.4478]]}}, "notes_on_the_results": {"notes": ["Through its 12 O, Sr1 shares faces with 6 Sr and 8 Ru, and corners with 12 Sr. Through its 12 O, Sr2 shares faces with 7 Sr and 4 Ru, and corners with 9 Sr and 3 Ru. Through its 12 O, Sr3 shares faces with 7 Sr and 7 Ru, and corners with 9 Sr. Through its 6 O, Ru1 shares faces with 7 Sr, and corners with 3 Sr and 3 Ru (Ru–O–Ru 165°). Through its 6 O, Ru2 shares faces with 8 Sr, and corners with 6 Ru (Ru–O–Ru 165 to 167°).", "The relaxed crystal is itself among the listed phases, one built by analogy with a form of Sr₅Nb₄O₁₅.", "The band gap is direct, at M.", "Without a U, the gap in r²SCAN of a compound with moments on an open d shell can be several times too narrow."]}, "run_times": {"relaxation_and_ground_state": ["The learned potential PET-MAD, first guess at the structure, which DFT may not use (48 atoms): 21 s on 4 vCPUs (AMD EPYC).", "r²SCAN single point, 51 runs: from 13 s (48 atoms, 16 k-points, spin-polarised) to 98 s (96 atoms, 36 k-points, spin-polarised, light settings) on 16 vCPUs (AMD EPYC), summing to 39 min.", "r²SCAN relaxation, 5 runs (48 atoms): from 34 s (36 k-points, spin-polarised, 7 steps) to 90 s (98 k-points, spin-polarised, 10 steps) on 16 vCPUs (AMD EPYC), summing to 5.0 min.", "r²SCAN single point with band energies, 2 runs (48 atoms, 98 k-points, spin-polarised): 2.1 min (bands at 29 k-points) and 2.8 min (bands at 52 k-points) on 16 vCPUs (AMD EPYC).", "Together these used 13 vCPU-hours."]}}